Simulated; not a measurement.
{"formula": "Ba2P", "space_group": "P-3m1", "property": "relaxed structure and formation energy", "method": {"name": "r²SCAN+rVV10", "program": "dft", "known_error": "On layered crystals in our tests, it missed measured formation enthalpies by 0.08 eV per atom and volumes by 1.9% on average. Its competing phases and elements may have used any of our builds. Put on one zero, their energies agreed within 0.13 meV per atom in nine of ten, but about one magnetic run in fifty ended in another state."}, "notes": ["A learned potential took the relaxation's first steps, and DFT finished it. No distortion of lower symmetry was looked for, except any that an order of spins or orbitals brings, so the crystal may be unstable against one.", "The states at the Fermi level are averaged over about 0.1 eV.", "The formation energy is relative to bcc Ba and black P (measured enthalpies usually start from red P or else from white P, which lies higher)."], "caution": "Some of these results are doubtful; see the notes after them.", "values": {"formation_energy_eV_per_atom": -1.033, "cohesive_energy_eV_per_atom": 3.7, "band_gap_eV": 0.0, "states_at_fermi_level_per_eV_per_atom": 0.28, "unenhanced_sommerfeld_coefficient_mJ_per_K2_per_mol_of_atoms": 0.66, "density_g_per_cm3": 3.44, "volume_Å3_per_atom": 49.24, "magnetic_order": "antiferromagnetic", "kind_of_order_is_decided_in_this_method": true, "net_moment_μB_per_formula_unit": 0.0, "dimensions_of_bonding": 2, "is_polar": false, "nearest_neighbours_Å": {"Ba–P": 3.17}, "neighbours": {"Ba": "3 P at 3.17 Å [BaP₃, with angles of 94°]", "P": "6 Ba at 3.17 Å [PBa₆ octahedron, angles 86 to 94°]"}, "energy_above_hull_meV_per_atom": null}, "structure": {"cell": {"a": 4.616, "c": 8.005}, "sites": [["Ba", "2d", "1/3", "2/3", 0.2138], ["P", "1a", 0, 0, 0]], "relaxed_in": "r²SCAN+rVV10", "before_relaxation": {"source": "a calculated one from the Alexandria database", "space_group": "P-3m1", "cell": {"a": 4.655, "c": 8.134}, "sites": [["Ba", "2d", "1/3", "2/3", 0.2113], ["P", "1a", 0, 0, 0]]}}, "notes_on_the_results": {"notes": ["The energy above the hull has no value, since the competing phases weren't searched for spins that no one atom holds, which could lower them too. Nor were the elements, so the formation energy may be too low. The crystal's state without spin lies at least 38 meV per atom above the hull, by our list of measured and predicted phases in the same method, and perhaps much more.", "Through its 3 P, Ba shares edges with 3 Ba, and corners with 9 Ba (Ba–P–Ba 94 to 180°).", "The strongest bonds, judged by their lengths, form layers, and the shortest contact between those is Ba–Ba at 5.30 Å.", "The spin density's absolute value adds up to 0.60 μB per formula unit, and the moments within atomic spheres, without their signs, to 0.03. Before it's relaxed, this state lies 11.0 meV per atom below the one without spin. Another pattern of the spins is too close in energy to rank, so the pattern is in doubt, and with it the bands near the Fermi level. DFT often gives a metal weak moments that the real one lacks, so this one's may not be real.", "In its magnetic order, a distortion strains the crystal by up to 1.4% and shifts atoms by up to 0.03 Å, which is averaged out in the structure that is given.", "It has no gap, as the valence and conduction bands overlap, by at least 0.27 eV."]}, "run_times": {"relaxation_and_ground_state": ["The learned potential PET-MAD, first guess at the structure, which DFT may not use (3 atoms): 11 s on 4 vCPUs (AMD EPYC).", "r²SCAN+rVV10 single point, 4 runs (3 atoms): from 5 s (243 k-points, light settings) to 9 s (243 k-points, spin-polarised, light settings) on 4 vCPUs (AMD EPYC), summing to 27 s.", "r²SCAN+rVV10 relaxation, 3 runs (3 atoms, spin-polarised): from 7 s (288 k-points, 5 steps) to 26 s (1,800 k-points, 5 steps) on 16 vCPUs (AMD EPYC), summing to 43 s.", "r²SCAN+rVV10 single point, 17 runs: from 5 s (3 atoms, 144 k-points, light settings) to 3.9 min (6 atoms, 972 k-points, spin-polarised) on 4 vCPUs (Intel Xeon), summing to 9.9 min.", "r²SCAN+rVV10 relaxation (6 atoms, 128 k-points, spin-polarised, 7 steps): 2.1 min on 4 vCPUs (Intel Xeon).", "r²SCAN+rVV10 relaxation (6 atoms, 972 k-points, spin-polarised, 6 steps): 2.3 min on 16 vCPUs (Intel Xeon).", "r²SCAN+rVV10 single point with band energies (6 atoms, 972 k-points, bands at 224 k-points, spin-polarised): 50 s on 16 vCPUs (Intel Xeon).", "r²SCAN+rVV10 single point with band energies, 2 runs (6 atoms, 972 k-points, spin-polarised): 2.9 min (bands at 22 k-points) and 3.3 min (bands at 32 k-points) on 4 vCPUs (Intel Xeon).", "Together these used 2.3 vCPU-hours."]}}